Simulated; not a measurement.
{"formula": "Ba3Pd2Bi7", "space_group": "Cmmm", "property": "Bader charges", "method": {"name": "r²SCAN+rVV10, with Bader's analysis of the density", "program": "our DFT code", "known_error": "In our tests on over 100 crystals, our DFT code's and VASP's mean charges of an element differed by 0.01 e in the median, and by about 0.3 e at most, in perchlorates, where our DFT code's match a calculation with all the electrons."}, "notes": ["Sites are numbered by element in the order of the structure's list, and are given only where an element's atoms differ by 0.05 e or more.", "A Bader charge is not an oxidation state: in a salt it's usually smaller, and in an alloy it also counts how the atoms share the space.", "Our own script averages the atoms' charges, and gives any maximum of the density on a bond between two like atoms of a non-metal or metalloid to those atoms.", "Electrons between the atoms, as in an electride, count as an atom's unless the density has a maximum there.", "The values leave out spin–orbit coupling."], "structure": {"cell": {"a": 5.113, "b": 29.48, "c": 5.028}, "sites": [["Ba", "2a", 0, 0, 0], ["Ba", "4j", 0, 0.3167, 0.5], ["Pd", "4i", 0, 0.1269, 0], ["Bi", "2c", 0.5, 0, 0.5], ["Bi", "4i", 0, 0.2208, 0], ["Bi", "4i", 0, 0.4121, 0], ["Bi", "4j", 0, 0.0865, 0.5]], "relaxed_in": "r²SCAN+rVV10", "starting_structure": "a calculated one from the Alexandria database"}, "values": {"mean_charges_e": {"Ba": 1.25, "Pd": -0.62, "Bi": -0.36}, "charges_of_unlike_sites_e": {"Ba1": 1.19, "Ba2": 1.28, "Bi1": -0.31, "Bi2": -0.64, "Bi3": -0.23, "Bi4": -0.23}, "mean_basin_volumes_Å3": {"Ba": 28.4, "Pd": 23.6, "Bi": 35.2}}, "ground_state": {"method": "r²SCAN+rVV10", "program": "our DFT code", "energy_above_hull_meV_per_atom": 42, "magnetic_order": "none"}, "run_times": {"this_property": ["Our DFT code, r²SCAN+rVV10 single point with Bader charges (12 atoms, 240 k-points): 25 s on 16 vCPUs (AMD EPYC)."]}}